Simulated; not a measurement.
{"material": "ZrRh₃ on AlGaN₂(000-1)", "family": "contacts to nitride semiconductors", "design": {"semiconductor": "AlGaN2", "face": "(000-1)", "contact": "ZrRh3"}, "name": "ZrRh₃ on AlGaN₂(000-1)", "semiconductor": "AlGaN2", "semiconductor_face": "(000-1)", "contact": "ZrRh3", "contact_structure": "relaxed from COD 1539035", "contact_space_group": "Pm-3m", "spin": "none, so any magnetic order is left out", "terminating_element": null, "segregated_element": null, "method": "Periodic cells of alternating semiconductor and contact, each with two interfaces and its own orientation of the contact, which takes the strain. The learned potential PET-MAD chose each cell's endings and arrangement. Our DFT code then relaxed all but the semiconductor's middle in r²SCAN (PAW, 480 eV). A barrier joins r²SCAN's Fermi level to the bulk's HSE06 band edges through the electrostatic potential in that middle, with spin–orbit coupling in the valence edge. It is the named face's, and the interface energy is the mean of that face's and the opposite one's. The interface energy is against the bulk semiconductor and the strained contact, whose strain energy is the learned potential's, at the chemical potentials given, which are in the middle of any range that is left free, and against the pure element for any added atoms. That with no reservoir has each cell at the potentials that favour it least, of those that the two crystals allow with the difference between the two mixed elements held as given. A relaxation has settled once its forces are under 0.12 eV/Å and the next step promises under 0.03 eV, or once they are under 0.35 eV/Å and two steps have gained under 0.03 eV.", "check_against_measurements": {"summary": "This method failed its comparison with measurements on such contacts. Against published electron barriers of 13 contacts on GaN and AlN, it was 1.16 eV off (root mean square), though studies of n-type and p-type layers differ by more than that among themselves. Within one study, the difference between two contacts was 1.00 eV off, which is worse than the 0.42 eV of predicting none. AlGaN₂, BN, most compounds and interface energies are unchecked. That comparison came before the search was made to favour stoichiometric faces, and a rerun of most of its cases was still worse than predicting none. The calculated gaps of GaN and AlN are 3.15 and 5.61 eV, against a measured 3.43 (Liu et al., MRS Proceedings) and 6.02 (Physical Review B 82, 075208, 2010). So these values are this method's, and aren't known to be a real contact's.", "properties": {}}, "notes": ["across this face the ordered alloy is a stack of pure planes, and each face is tried with only three of its four endings, so which parent compound's layer the contact meets, and a surplus of up to a plane, needn't be a preference", "on this polar face the barrier is rough, as the potential's slope in the semiconductor's middle is followed in a straight line to the face", "every interface is clean and at 0 K; the search lets the outer 3 to 4 Å of each crystal mix, which for a reactive metal can take up most or all of the contact, as that may be only 11 Å thick", "the search is short and can miss the lowest arrangement, and the barriers have no image lowering or band bending", "the k-mesh is shifted to leave out the zone's centre, so states at a band's very edge aren't sampled; a negative barrier means that the Fermi level lies in the band, and its size is rough", "VASP supplied the band edges' small steps from the k-mesh to the true extrema, and the spin–orbit shift", "the two mixed elements' chemical potentials differ as the energies of formation of AlN and GaN do, or as nearly as the contact allows", "in choosing the cells, any more or less N than a stoichiometric face has was priced at whichever end of the semiconductor's range of chemical potentials favours it least", "AlGaN₂ is an ordered crystal, which stands for the alloy with equal parts", "the search could add or remove outer atoms, so the element that meets the contact needn't be the one that usually ends this face"], "electron_barrier_eV": 1.94, "hole_barrier_eV": 2.24, "hse06_band_gap_eV": 4.18, "interface_energy_J_per_m2": 1.65, "interface_energy_with_no_reservoir_J_per_m2": 2.04, "values_are": "means over the cells", "cells_without_a_result": 0, "barrier_standard_error_eV": 0.19, "barrier_standard_error_is": "from the 0.27 eV by which such a contact's cells usually scatter", "chemical_potentials_against_the_elements_eV": {"Al": -2.6, "Ga": -0.65, "N": -0.65, "Zr": -1.49, "Rh": -0.5}, "cells": [{"contact_face": "(100)", "contact_strains_percent": [-2.0, -5.7], "area_angstrom2": 42.8, "formula": "Al20Ga20N41Rh29Zr12", "electron_barrier_eV": 1.95, "hole_barrier_eV": 2.23, "interface_energy_J_per_m2": 1.3, "rough_electron_barrier_at_the_opposite_face_eV": 2.31, "k_mesh": [6, 4, 1], "largest_force_eV_per_angstrom": 0.089, "relaxation_settled": true, "thickest_mixed_layer_angstrom": 0.0, "contact_atoms": 41, "contact_atoms_over_3.6_angstrom_from_the_semiconductors": 29, "structure_from_the_learned_potential": {"lattice_angstrom": [[4.718, 2.724, 0.0], [-6.291, 5.448, 0.0], [-1.715, 0.445, 35.361]], "species": ["Rh", "Rh", "Rh", "Rh", "Rh", "Rh", "Rh", "Rh", "Rh", "Zr", "Zr", "Zr", "N", "Ga", "Ga", "N", "N", "Ga", "Ga", "N", "N", "N", "Ga", "Al", "Al", "Al", "Al", "Al", "N", "N", "N", "N", "N", "Ga", "Ga", "Ga", "Ga", "Ga", "N", "N", "N", "N", "N", "Al", "Al", "Al", "Al", "Al", "N", "N", "N", "N", "N", "Ga", "Ga", "Ga", "Ga", "Ga", "N", "N", "N", "N", "N", "Al", "Al", "Al", "Al", "Al", "N", "N", "N", "N", "N", "Ga", "Ga", "Ga", "Ga", "Ga", "N", "N", "N", "N", "N", "Al", "Al", "Al", "Al", "Al", "N", "N", "N", "N", "N", "Rh", "Rh", "Zr", "Zr", "Zr", "Rh", "Rh", "Rh", "Rh", "Rh", "Rh", "Zr", "Zr", "Zr", "Rh", "Rh", "Rh", "Rh", "Rh", "Rh", "Rh", "Rh", "Rh", "Zr", "Zr", "Zr", "Rh", "Rh", "Rh"], "cartesian_positions_angstrom": [[3.233, 3.146, -12.669], [-1.762, 6.315, -12.616], [-4.141, 4.931, -12.61], [1.888, 5.41, -12.642], [0.856, 1.773, -12.639], [-0.466, 4.057, -12.638], [-1.161, 8.158, -10.525], [-2.355, 4.463, -10.537], [1.347, 3.59, -10.672], [-3.534, 6.776, -10.642], [0.027, 5.812, -10.57], [-0.994, 2.275, -10.62], [3.174, 3.18, -9.603], [-3.033, 3.703, -8.102], [0.08, 3.64, -8.07], [0.047, 5.486, -7.424], [-1.526, 2.726, -7.328], [3.124, 3.56, -7.743], [-1.594, 6.371, -8.006], [-3.168, 5.484, -7.301], [4.709, 2.667, -7.171], [1.523, 2.669, -7.218], [1.463, 0.852, -7.96], [-3.147, 5.454, -5.389], [-1.563, 2.742, -5.402], [0.016, 5.457, -5.444], [0.008, -0.02, -5.313], [1.549, 2.71, -5.342], [-4.714, 6.348, -4.783], [-3.146, 3.632, -4.84], [-1.562, 6.331, -4.811], [3.138, 3.639, -4.815], [-0.005, 3.652, -4.82], [-4.718, 6.356, -2.846], [-3.145, 3.632, -2.846], [-1.573, 6.356, -2.846], [3.145, 3.632, -2.846], [0.0, 3.632, -2.846], [-3.145, 5.448, -2.178], [-1.573, 2.724, -2.178], [0.0, 5.448, -2.178], [0.0, 0.0, -2.178], [1.573, 2.724, -2.178], [-3.145, 5.448, -0.286], [-1.573, 2.724, -0.286], [0.0, 5.448, -0.286], [0.0, 0.0, -0.286], [1.573, 2.724, -0.286], [-4.718, 6.356, 0.286], [-3.145, 3.632, 0.286], [-1.573, 6.356, 0.286], [3.145, 3.632, 0.286], [0.0, 3.632, 0.286], [-4.718, 6.356, 2.252], [-3.145, 3.632, 2.252], [-1.573, 6.356, 2.252], [3.145, 3.632, 2.252], [0.0, 3.632, 2.252], [-3.145, 5.448, 2.919], [-1.573, 2.724, 2.919], [0.0, 5.448, 2.919], [0.0, 0.0, 2.919], [1.573, 2.724, 2.919], [-3.144, 5.449, 4.811], [-1.572, 2.726, 4.809], [-0.001, 5.451, 4.81], [0.002, -0.002, 4.81], [1.574, 2.723, 4.809], [-4.718, 6.354, 5.391], [-3.146, 3.632, 5.39], [-1.574, 6.355, 5.4], [3.148, 3.632, 5.384], [0.001, 3.634, 5.383], [0.004, 3.642, 7.335], [3.155, 3.632, 7.335], [-4.721, 6.352, 7.348], [-3.151, 3.634, 7.348], [-1.578, 6.354, 7.367], [1.576, 2.728, 7.998], [-1.568, 2.728, 7.997], [0.001, 5.448, 8.027], [-6.292, 5.451, 8.027], [-3.157, 5.443, 8.034], [-1.536, 2.734, 9.868], [1.599, 2.751, 9.869], [-3.17, 5.434, 9.925], [-0.008, 0.004, 9.925], [-0.002, 5.44, 9.925], [0.017, 3.62, 10.473], [3.143, 3.654, 10.473], [-1.588, 6.348, 10.463], [-3.13, 3.615, 10.522], [1.565, 0.93, 10.522], [3.293, 3.223, 12.574], [-0.277, 3.964, 12.575], [1.064, 1.589, 12.558], [-2.811, 2.85, 12.556], [-1.641, 6.313, 12.627], [-3.48, 6.75, 14.537], [-2.182, 4.5, 14.538], [-5.832, 5.393, 14.542], [0.185, 5.866, 14.545], [1.494, 3.581, 14.589], [-0.868, 2.221, 14.589], [-2.693, 2.668, 16.62], [0.967, 1.778, 16.615], [-1.65, 6.309, 16.635], [-0.342, 4.042, 16.602], [3.333, 3.125, 16.602], [-4.007, 4.946, 16.572], [-0.859, 2.22, 18.647], [-3.486, 6.758, 18.645], [0.186, 5.855, 18.645], [-2.176, 4.49, 18.644], [1.498, 3.582, 18.648], [-5.839, 5.4, 18.639], [-2.698, 2.679, 20.672], [0.975, 1.768, 20.686], [-1.654, 6.306, 20.671], [-0.337, 4.037, 20.689], [3.343, 3.132, 20.686], [-4.017, 4.946, 20.691]]}, "structure_relaxed_in_r2scan": {"lattice_angstrom": [[4.718, 2.724, 0.0], [-6.291, 5.448, 0.0], [-1.689, 0.41, 35.374]], "species": ["Rh", "Rh", "Rh", "Rh", "Rh", "Rh", "Rh", "Rh", "Rh", "Zr", "Zr", "Zr", "N", "Ga", "Ga", "N", "N", "Ga", "Ga", "N", "N", "N", "Ga", "Al", "Al", "Al", "Al", "Al", "N", "N", "N", "N", "N", "Ga", "Ga", "Ga", "Ga", "Ga", "N", "N", "N", "N", "N", "Al", "Al", "Al", "Al", "Al", "N", "N", "N", "N", "N", "Ga", "Ga", "Ga", "Ga", "Ga", "N", "N", "N", "N", "N", "Al", "Al", "Al", "Al", "Al", "N", "N", "N", "N", "N", "Ga", "Ga", "Ga", "Ga", "Ga", "N", "N", "N", "N", "N", "Al", "Al", "Al", "Al", "Al", "N", "N", "N", "N", "N", "Rh", "Rh", "Zr", "Zr", "Zr", "Rh", "Rh", "Rh", "Rh", "Rh", "Rh", "Zr", "Zr", "Zr", "Rh", "Rh", "Rh", "Rh", "Rh", "Rh", "Rh", "Rh", "Rh", "Zr", "Zr", "Zr", "Rh", "Rh", "Rh"], "cartesian_positions_angstrom": [[3.199, 3.175, -12.644], [-1.803, 6.349, -12.622], [-4.172, 4.977, -12.593], [1.878, 5.457, -12.632], [0.822, 1.813, -12.62], [-0.494, 4.104, -12.621], [-1.207, 8.192, -10.529], [-2.366, 4.517, -10.503], [1.327, 3.631, -10.671], [-3.582, 6.814, -10.627], [0.014, 5.867, -10.596], [-1.027, 2.31, -10.608], [3.149, 3.214, -9.603], [-3.042, 3.688, -8.089], [0.093, 3.631, -8.09], [0.051, 5.466, -7.401], [-1.522, 2.724, -7.328], [3.13, 3.552, -7.736], [-1.594, 6.35, -8.009], [-3.159, 5.466, -7.284], [4.716, 2.653, -7.176], [1.525, 2.661, -7.216], [1.478, 0.84, -7.965], [-3.143, 5.449, -5.388], [-1.558, 2.74, -5.408], [0.018, 5.452, -5.443], [0.011, -0.026, -5.322], [1.55, 2.705, -5.35], [-4.712, 6.344, -4.78], [-3.14, 3.628, -4.832], [-1.559, 6.328, -4.805], [3.142, 3.636, -4.812], [-0.002, 3.648, -4.813], [-4.718, 6.356, -2.846], [-3.145, 3.632, -2.846], [-1.573, 6.356, -2.846], [3.145, 3.632, -2.846], [0.0, 3.632, -2.846], [-3.145, 5.448, -2.178], [-1.573, 2.724, -2.178], [0.0, 5.448, -2.178], [0.0, 0.0, -2.178], [1.573, 2.724, -2.178], [-3.145, 5.448, -0.286], [-1.573, 2.724, -0.286], [0.0, 5.448, -0.286], [0.0, 0.0, -0.286], [1.573, 2.724, -0.286], [-4.718, 6.356, 0.286], [-3.145, 3.632, 0.286], [-1.573, 6.356, 0.286], [3.145, 3.632, 0.286], [0.0, 3.632, 0.286], [-4.718, 6.356, 2.252], [-3.145, 3.632, 2.252], [-1.573, 6.356, 2.252], [3.145, 3.632, 2.252], [0.0, 3.632, 2.252], [-3.145, 5.448, 2.919], [-1.573, 2.724, 2.919], [0.0, 5.448, 2.919], [0.0, 0.0, 2.919], [1.573, 2.724, 2.919], [-3.147, 5.447, 4.809], [-1.575, 2.724, 4.81], [-0.004, 5.449, 4.81], [-0.001, -0.005, 4.81], [1.572, 2.722, 4.81], [-4.719, 6.351, 5.387], [-3.15, 3.633, 5.388], [-1.578, 6.352, 5.399], [3.147, 3.63, 5.382], [-0.001, 3.633, 5.382], [-0.002, 3.638, 7.336], [3.151, 3.625, 7.336], [-4.721, 6.343, 7.345], [-3.156, 3.634, 7.346], [-1.582, 6.349, 7.367], [1.57, 2.717, 7.981], [-1.578, 2.723, 7.984], [-0.002, 5.448, 8.023], [-6.291, 5.444, 8.022], [-3.157, 5.44, 8.045], [-1.546, 2.719, 9.86], [1.585, 2.743, 9.856], [-3.175, 5.428, 9.946], [-0.015, 0.0, 9.921], [-0.004, 5.431, 9.923], [0.006, 3.614, 10.427], [3.134, 3.638, 10.426], [-1.586, 6.346, 10.488], [-3.134, 3.6, 10.537], [1.55, 0.927, 10.536], [3.266, 3.269, 12.518], [-0.257, 3.916, 12.517], [1.097, 1.57, 12.572], [-2.827, 2.88, 12.574], [-1.624, 6.329, 12.637], [-3.467, 6.758, 14.546], [-2.185, 4.51, 14.53], [-5.826, 5.398, 14.546], [0.177, 5.87, 14.56], [1.493, 3.585, 14.612], [-0.869, 2.226, 14.618], [-2.695, 2.676, 16.631], [0.968, 1.778, 16.628], [-1.65, 6.312, 16.656], [-0.341, 4.044, 16.62], [3.326, 3.131, 16.619], [-4.007, 4.952, 16.589], [-0.859, 2.226, 18.664], [-3.492, 6.758, 18.664], [0.188, 5.869, 18.666], [-2.168, 4.496, 18.663], [1.496, 3.59, 18.663], [-5.856, 5.404, 18.659], [-2.702, 2.68, 20.702], [0.973, 1.773, 20.706], [-1.652, 6.314, 20.701], [-0.345, 4.04, 20.716], [3.342, 3.139, 20.718], [-4.016, 4.952, 20.699]]}}, {"contact_face": "(111)", "contact_strains_percent": [-2.0, -2.0], "area_angstrom2": 25.7, "formula": "Al15Ga12N27Rh18Zr6", "electron_barrier_eV": 1.93, "hole_barrier_eV": 2.25, "interface_energy_J_per_m2": 2.01, "rough_electron_barrier_at_the_opposite_face_eV": 2.14, "k_mesh": [6, 6, 1], "largest_force_eV_per_angstrom": 0.105, "relaxation_settled": true, "thickest_mixed_layer_angstrom": 0.0, "contact_atoms": 24, "contact_atoms_over_3.6_angstrom_from_the_semiconductors": 16, "structure_from_the_learned_potential": {"lattice_angstrom": [[4.718, 2.724, 0.0], [-4.718, 2.724, 0.0], [1.569, 0.902, 36.864]], "species": ["Zr", "Rh", "Rh", "Rh", "Rh", "Rh", "Rh", "Zr", "N", "Al", "Al", "Al", "N", "N", "Ga", "Ga", "Ga", "N", "N", "N", "Al", "Al", "Al", "N", "N", "N", "Ga", "Ga", "Ga", "N", "N", "N", "Al", "Al", "Al", "N", "N", "N", "Ga", "Ga", "Ga", "N", "N", "N", "Al", "Al", "Al", "N", "N", "N", "Ga", "Ga", "Ga", "N", "N", "N", "Al", "Al", "Al", "N", "N", "N", "Zr", "Rh", "Rh", "Rh", "Rh", "Rh", "Rh", "Zr", "Zr", "Rh", "Rh", "Rh", "Zr", "Rh", "Rh", "Rh"], "cartesian_positions_angstrom": [[1.578, 0.917, -15.198], [1.576, 3.63, -15.239], [3.947, 2.28, -15.239], [-0.789, 2.283, -15.24], [-3.933, 2.29, -12.91], [0.806, 2.273, -12.913], [-1.576, 3.627, -12.909], [-1.569, 0.913, -12.996], [3.148, 3.629, -10.062], [1.526, 2.676, -10.509], [-1.585, 2.787, -10.506], [-4.652, 2.7, -10.506], [0.002, 3.628, -9.876], [-3.144, 3.629, -9.83], [0.001, 3.63, -7.914], [1.573, 0.907, -7.891], [-1.573, 0.907, -7.971], [-0.017, 5.451, -7.282], [1.584, 2.735, -7.281], [-1.568, 2.707, -7.281], [-1.57, 2.716, -5.376], [-0.006, 0.001, -5.377], [1.579, 2.728, -5.376], [-3.145, 3.63, -4.82], [-1.573, 0.907, -4.805], [0.0, 3.631, -4.816], [-3.145, 3.632, -2.846], [-1.573, 0.908, -2.846], [0.0, 3.632, -2.846], [-1.573, 2.724, -2.178], [0.0, 0.0, -2.178], [1.573, 2.724, -2.178], [-1.573, 2.724, -0.286], [0.0, 0.0, -0.286], [1.573, 2.724, -0.286], [-3.145, 3.632, 0.286], [-1.573, 0.908, 0.286], [0.0, 3.632, 0.286], [-3.145, 3.632, 2.252], [-1.573, 0.908, 2.252], [0.0, 3.632, 2.252], [-1.573, 2.724, 2.919], [0.0, 0.0, 2.919], [1.573, 2.724, 2.919], [-1.571, 2.725, 4.807], [0.001, 0.001, 4.807], [1.574, 2.724, 4.807], [-3.145, 3.63, 5.392], [-1.573, 0.909, 5.392], [0.002, 3.632, 5.392], [3.141, 3.636, 7.343], [-3.145, 3.628, 7.343], [0.005, 3.636, 7.343], [1.572, 2.717, 8.023], [-1.565, 2.729, 8.022], [-0.007, 0.007, 8.023], [1.572, 2.663, 9.9], [-1.516, 2.755, 9.9], [-0.051, 0.035, 9.901], [-3.135, 3.566, 10.5], [3.084, 3.66, 10.502], [0.055, 3.673, 10.501], [1.579, 4.539, 12.234], [1.556, 1.752, 12.549], [-0.826, 0.502, 12.549], [-0.719, 3.19, 12.548], [0.824, 3.177, 14.735], [-3.944, 3.146, 14.736], [-1.586, 1.846, 14.736], [-1.57, 4.542, 14.777], [0.002, 1.817, 17.032], [-2.354, 3.175, 17.052], [0.004, 4.543, 17.053], [2.359, 3.176, 17.053], [-3.145, 1.818, 19.323], [3.938, 3.175, 19.346], [1.576, 1.821, 19.346], [-0.788, 3.176, 19.345]]}, "structure_relaxed_in_r2scan": {"lattice_angstrom": [[4.718, 2.724, 0.0], [-4.718, 2.724, 0.0], [1.58, 0.91, 36.869]], "species": ["Zr", "Rh", "Rh", "Rh", "Rh", "Rh", "Rh", "Zr", "N", "Al", "Al", "Al", "N", "N", "Ga", "Ga", "Ga", "N", "N", "N", "Al", "Al", "Al", "N", "N", "N", "Ga", "Ga", "Ga", "N", "N", "N", "Al", "Al", "Al", "N", "N", "N", "Ga", "Ga", "Ga", "N", "N", "N", "Al", "Al", "Al", "N", "N", "N", "Ga", "Ga", "Ga", "N", "N", "N", "Al", "Al", "Al", "N", "N", "N", "Zr", "Rh", "Rh", "Rh", "Rh", "Rh", "Rh", "Zr", "Zr", "Rh", "Rh", "Rh", "Zr", "Rh", "Rh", "Rh"], "cartesian_positions_angstrom": [[1.577, 0.897, -15.18], [1.569, 3.623, -15.251], [3.938, 2.265, -15.254], [-0.784, 2.27, -15.253], [-3.94, 2.272, -12.922], [0.81, 2.265, -12.927], [-1.557, 3.611, -12.925], [-1.571, 0.907, -13.036], [3.146, 3.634, -10.027], [1.525, 2.679, -10.519], [-1.592, 2.791, -10.516], [-4.652, 2.71, -10.519], [0.0, 3.634, -9.873], [-3.145, 3.635, -9.818], [0.0, 3.633, -7.93], [1.573, 0.91, -7.902], [-1.572, 0.909, -7.991], [-0.018, 5.453, -7.272], [1.586, 2.74, -7.272], [-1.567, 2.707, -7.272], [-1.57, 2.717, -5.382], [-0.008, 0.002, -5.382], [1.578, 2.731, -5.382], [-3.145, 3.633, -4.81], [-1.573, 0.909, -4.794], [-0.0, 3.633, -4.805], [-3.145, 3.632, -2.846], [-1.573, 0.908, -2.846], [0.0, 3.632, -2.846], [-1.573, 2.724, -2.178], [0.0, 0.0, -2.178], [1.573, 2.724, -2.178], [-1.573, 2.724, -0.286], [0.0, 0.0, -0.286], [1.573, 2.724, -0.286], [-3.145, 3.632, 0.286], [-1.573, 0.908, 0.286], [0.0, 3.632, 0.286], [-3.145, 3.632, 2.252], [-1.573, 0.908, 2.252], [0.0, 3.632, 2.252], [-1.573, 2.724, 2.919], [0.0, 0.0, 2.919], [1.573, 2.724, 2.919], [-1.573, 2.724, 4.814], [-0.001, 0.0, 4.814], [1.572, 2.724, 4.814], [-3.146, 3.631, 5.386], [-1.574, 0.909, 5.386], [0.001, 3.633, 5.385], [3.141, 3.634, 7.35], [-3.146, 3.628, 7.35], [0.003, 3.634, 7.349], [1.571, 2.718, 8.008], [-1.567, 2.727, 8.008], [-0.006, 0.004, 8.007], [1.571, 2.666, 9.905], [-1.522, 2.753, 9.904], [-0.051, 0.031, 9.903], [-3.14, 3.577, 10.475], [3.094, 3.654, 10.478], [0.043, 3.666, 10.48], [1.576, 4.544, 12.241], [1.55, 1.763, 12.548], [-0.819, 0.497, 12.55], [-0.722, 3.177, 12.55], [0.821, 3.175, 14.752], [-3.952, 3.154, 14.748], [-1.59, 1.839, 14.743], [-1.57, 4.532, 14.748], [0.004, 1.817, 17.058], [-2.359, 3.175, 17.037], [-0.0, 4.533, 17.041], [2.371, 3.169, 17.04], [-3.136, 1.813, 19.31], [3.936, 3.169, 19.347], [1.592, 1.813, 19.349], [-0.782, 3.183, 19.346]]}}], "notes_on_the_results": {"notes": ["the search could add or remove atoms at the chemical potentials given, as if from a reservoir, and the interface energy includes what that gained; had the two crystals been their only source, with pure elements left over or the alloy's proportions shifted, the same cells would give 2.04 J/m², or less if those elements reacted in turn"]}, "run_times": ["structure search with the learned potential PET-MAD, 2 runs (78 to 122 atoms): 303 to 846 s each on 16 vCPUs (AMD EPYC, Intel Xeon).", "r²SCAN relaxation in our DFT code, 2 runs (78 to 122 atoms): 172 to 203 s each on 16 vCPUs (AMD EPYC).", "r²SCAN single point in our DFT code (122 atoms): 753 s on 16 vCPUs (AMD EPYC).", "r²SCAN single point in our DFT code (78 atoms): 70 s on 16 vCPUs (AMD EPYC)."]}